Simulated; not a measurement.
{"formula": "Mg3HgSe4", "space_group": "P-43m", "property": "lattice thermal conductivity", "of": {"temperature_K": 600}, "method": {"name": "the phonons' Boltzmann equation with three-phonon, four-phonon and isotope scattering, and wave-like tunnelling between branches, on forces from r²SCAN+rVV10", "program": "The DFT code, phono3py 4.13 and FourPhonon 1.3, with our own scripts for the force constants", "known_error": "In our tests near 300 K, some in PBEsol, crystals that were too anharmonic for this method or had imaginary modes came out at 0.3 to 4 times the measured value."}, "notes": ["Mg and Hg are ordered here on sites with like surroundings, over which a real sample may mix them at random. The conductivity is the ordered model's. Scattering by disorder is left out, so the disordered alloy's may be several times lower, above all where it mixes unlike masses.", "Wavevectors q are in the reciprocal axes of the conventional cell.", "The values leave out spin–orbit coupling.", "The remaining notes are on the crystal's structure and ground state.", "The gap in r²SCAN+rVV10 is typically 20 to 30% too narrow, by our tests.", "With spin–orbit coupling a gap in r²SCAN+rVV10 is usually too narrow, so it needn't be nearer the real one than the gap without."], "caution": "Some of these results are doubtful; see the notes after them.", "values": {"conductivity_W_per_m_K": null}, "structure": {"cell": {"a": 5.979}, "sites": [["Mg", "3c", 0, 0.5, 0.5], ["Hg", "1a", 0, 0, 0], ["Se", "4e", 0.2575, 0.2575, 0.2575]], "relaxed_in": "r²SCAN+rVV10", "starting_structure": "a calculated one, made by putting other elements into a structure from the Materials Project or the Crystallography Open Database and relaxing it with the learned potential PET-OMat"}, "ground_state": {"method": "r²SCAN+rVV10", "program": "dft", "energy_above_hull_meV_per_atom": 31, "magnetic_order": "none"}, "notes_on_the_results": {"notes": ["The conductivity isn't settled, since in displacements as large as thermal motion's at 600 K the cubic forces are 33.1% of the harmonic ones, and we trust force constants of the lattice at rest only up to 30%. Its phonons' widths are on average 4.7% of their frequencies. The fitted force constants give no imaginary phonon.", "The solution itself came to 1.34 W/(m K), as a mean over directions. That and the figures below may be far off, and count as no values. In our tests, crystals that were too anharmonic mostly came out at 0.4 to 0.9 times their measured conductivities, but CuI at 4 times. The force constants were fitted to the forces in 78 randomly displaced supercells, with Born charges found by perturbation theory with r²SCAN.", "The heat capacity is 1.52 MJ/(m³ K). In displacements as large as classical thermal motion's, the cubic forces are 33% of the harmonic ones. The strongest bonds set that figure, which says little of a loosely held atom. Over all the modes, most of which carry little heat, the phonons' widths are on average 4.7% of their frequencies, and would be 2.6% without four-phonon scattering. Four-phonon collisions make 39% of the scattering of those that carry the heat.", "Half of the heat is carried by phonons below 61 cm⁻¹, and nine tenths below 103, in a spectrum that reaches 328 and whose widest gap runs from 178 to 267. Half is carried by free paths of over 6.3 nm, in modes that hold 3.1% of the heat capacity. Half is carried by phonons that are faster than 1.8 km/s, and half by those that live longer than 3.6 ps. These medians follow whichever modes still carry the heat, so more scattering can raise them.", "By frequency, in steps of 20 cm⁻¹ from zero, the shares of the heat are 27, 12, 10, 27, 14, 5 and 3%, with 2% above 140. By branch, counted from the lowest at each wavevector, the first 6 carry 17, 13, 9, 3, 11 and 15%, and the other 18 together 31%.", "These are the 8 modes with the largest shares of the heat on this mesh of 1,331 wavevectors, each with its number of equivalent wavevectors, its frequency, speed and lifetime, and their joint share: branch 3 at q = (1/11, 0, 0), ×6, 18 cm⁻¹, 3.4 km/s, 31 ps, 4.7%; branch 2 at q = (1/11, 0, 0), ×6, 10 cm⁻¹, 2.0 km/s, 76 ps, 4.0%; branch 1 at q = (1/11, 0, 0), ×6, 10 cm⁻¹, 2.0 km/s, 76 ps, 4.0%; branch 1 at q = (2/11, 1/11, 0), ×24, 17 cm⁻¹, 1.8 km/s, 25 ps, 2.9%; branch 2 at q = (1/11, 1/11, 0), ×12, 17 cm⁻¹, 2.0 km/s, 26 ps, 2.6%; branch 1 at q = (1/11, 1/11, 0), ×12, 10 cm⁻¹, 1.3 km/s, 65 ps, 2.6%; branch 3 at q = (1/11, 1/11, 0), ×12, 26 cm⁻¹, 2.9 km/s, 9.4 ps, 1.9%; branch 1 at q = (2/11, 1/11, 1/11), ×24, 20 cm⁻¹, 1.5 km/s, 19 ps, 1.6%. The modes nearest Γ also stand for the longer waves that the mesh misses, so their shares, and those of the lowest frequencies, depend on the mesh. The four-phonon rates are sampled at random, so the lifetime and share of a mode that is scattered mostly that way can be far off.", "It would be 67% higher without four-phonon scattering, 1% higher with one isotope of each element, and 1% lower by relaxation times, which treat every collision as resisting the flow. Tunnelling between modes gives 12% of it, or 0.16 W/(m K), which is left out of the shares of the heat above. Our own correction for the longest sound waves, which phono3py's mesh samples poorly, gives 8% of the conductivity. In grains of 100 nm, whose walls scatter every phonon, it is 1.13 W/(m K), or 84% as much. Of the heat in those grains, tunnelling aside, half is carried below 67 cm⁻¹ and nine tenths below 109, and the lowest three branches carry 29%. Tunnelling isn't calculated again for the mean values without four-phonon scattering, with one isotope of each element and in grains, but is held at 0.16 W/(m K).", "By the fitted force constants, the lowest optical mode at Γ is 39 cm⁻¹, with 45% of its kinetic energy on Hg, 42% on Se and 13% on Mg; and the lowest mode of the waves that double the cell, at R, is 28 cm⁻¹, with 74% of its kinetic energy on Hg and 24% on Se. Under 40 cm⁻¹ the fit can be off by tens of cm⁻¹, and can hide a weak instability.", "At 600 K its phonons are strongly damped. Heat then also shifts their frequencies, which is left out, and can change the value by a third or more.", "A separate calculation of its harmonic spectrum, by frozen waves, found no imaginary mode at its own wavevectors."]}, "run_times": {"this_property": ["Drawing of randomly displaced supercells: 1 s on 4 vCPUs (Intel Xeon).", "r²SCAN+rVV10 single point, 62 runs: from 7 s (40 atoms, 4 k-points) to 35 s (40 atoms, 18 k-points) on 16 vCPUs (AMD EPYC), summing to 13 min.", "r²SCAN+rVV10 single point, 20 runs: from 15 s (24 atoms, 2×2×2 k-mesh) to 26 s (24 atoms, 12 k-points) on 4 vCPUs (AMD EPYC), summing to 6.5 min.", "r²SCAN DFPT permittivity and Born charges with their ground state (8 atoms, 5×5×5 k-mesh, further k-points of its own for the field's response): 42 s on 4 vCPUs (Intel Xeon 6975P-C).", "phono3py and FourPhonon, phonon Boltzmann transport with three-phonon scattering and randomly sampled four-phonon processes, after a fit of force constants to given forces (8 atoms, 1,331 three-phonon q-points): 48 s on 16 vCPUs (AMD EPYC).", "Together these used 4.3 vCPU-hours."]}}